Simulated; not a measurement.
{"material": "amorphous Al₀.₈Mg₀.₂O₁.₄ on monolayer MoSe₂", "family": "amorphous insulators on monolayer channels", "design": {"channel": "MoSe2", "host": "Al", "guest": "Mg", "share": 0.2, "nitrogen": 0}, "what": "one periodic stack of amorphous Al₀.₈Mg₀.₂O₁.₄ and monolayer MoSe₂, with two interfaces", "formula": "Al48Mg12Mo12H8O88Se24", "method": "A stack is periodic, with one perfect trigonal prismatic sheet of 12 formula units between the two faces of a film of the insulator. The film was melted and quenched alone by the learned potential PET-MAD, with every mass set to 25 u, and four hydrogens on each face, which extra anions balance (two H₂O in an oxide). Restraints kept it within 21 Å, the anions apart, and each hydrogen on an anion near its face. That potential, with D3's dispersion, laid the sheet on the film and set the stack's height. Then r²SCAN+rVV10 relaxed its atoms for up to about eight steps at Γ, and r²SCAN at one other k-point lined up the sheet and the film's middle by the potentials at their atoms. The insulator's edges are medians over 6 cells of the glass alone, which PET-MAD quenched and r²SCAN relaxed. They are from PBE0 with 1/ε∞ of exact exchange, in one snapshot of PET-MAD's zero-point and 300 K vibrations. The sheet is cut from the 2H crystal, as r²SCAN+rVV10 relaxes that. Its edges are the free sheet's in HSE06, each moved as spin–orbit coupling moves r²SCAN's. The code is our DFT code, but for the crystal, the spin–orbit shifts and the glass's ε∞, which are VASP's.", "check_against_measurements": {"summary": "This method failed its check, against 20 barriers for holes by photoemission on MoS₂ and WS₂ of one or more layers. A change of insulator was 1.31 eV off (root mean square), where 0.5 was allowed and predicting no change gives 1.28. The values were 1.0 eV off, and the worst, one each of TiO₂ and ZnO, 2.5 eV. Three changes of channel on silica were 0.95 eV off, against 0.57. Six conduction edges by internal photoemission were from 0.4 eV too low to 1.4 eV too high. These figures are from before hydrogen was tethered to the anions in the melt. The channel's gap, which the barrier for electrons subtracts, is unchecked, as are the density, the permittivity and the bonds.", "properties": {}}, "caveats": ["The barriers rest on the dipoles of the film's faces, which the potential and the assumed amount of hydrogen set, and the standard errors leave that out. The potential feels no long-range field, and nothing keeps a film unpolarised. So a stack's barriers are for the film's middle, between faces whose own can differ by 2 eV. An insulator that is grown on a sheet may meet it quite differently, and its screening of the sheet's gap isn't included.", "A stack has a gap if r²SCAN gives it over 0.3 eV at its one k-point. The others are averaged in, and the mean is unsound if they are the majority.", "By our own rule, a cell is partly crystallised if its cations' strongest Bragg peak is over half a perfect crystal's. Glassy ones have 0.15 to 0.4 of it, and some lie between.", "The hybrid's gaps of these glasses can miss those of real films by about 2 eV either way. Silica's is 9.9 eV against a measured 8.9 (Afanas'ev and Stesmans, 2000).", "The quick quench leaves defects in some films, such as molecules of water, or silicon with under four anions."], "this_stack": {"electron_barrier_ev": 2.176, "hole_barrier_ev": 3.009, "r2scan_gap_at_one_k_point_ev": 2.001}, "mean_of_all_stacks": {"electron_barrier_ev": 2.07, "hole_barrier_ev": 3.113, "percent_with_a_gap": 100.0}, "partly_crystallised": false, "strongest_bragg_peak_of_the_cations": 0.171, "closest_pair_across_without_hydrogen": {"atoms": "Se–O", "angstrom": 3.02}, "hydrogens_on_no_anion": 0, "oxygens_with_two_or_more_hydrogens": 0, "quench_ps": 14.7, "structure_from_learned_potential": {"lattice_angstrom": [[11.46, 0.0, 0.0], [-5.73, 9.924, 0.0], [0.0, 0.0, 25.432]], "sites_fractional": [["Mo", 0.177, 0.6714, 0.0705], ["Se", 0.843, 0.3379, 0.0055], ["Se", 0.8446, 0.3383, 0.1358], ["Mo", 0.343, 0.0041, 0.0708], ["Se", 0.0101, 0.671, 0.0057], ["Se", 0.0101, 0.6718, 0.1355], ["Mo", 0.1786, 0.1709, 0.0693], ["Se", 0.8436, 0.8371, 0.0048], ["Se", 0.8431, 0.8379, 0.1353], ["Mo", 0.3433, 0.5044, 0.0697], ["Se", 0.0099, 0.1708, 0.0046], ["Se", 0.0108, 0.1692, 0.1331], ["Mo", 0.5098, 0.8379, 0.0706], ["Se", 0.1765, 0.5051, 0.0047], ["Se", 0.1767, 0.5038, 0.135], ["Mo", 0.5111, 0.3397, 0.0709], ["Se", 0.1771, 0.0032, 0.0051], ["Se", 0.177, 0.0056, 0.1356], ["Mo", 0.6769, 0.6712, 0.0703], ["Se", 0.3452, 0.3384, 0.0046], ["Se", 0.3432, 0.3385, 0.1346], ["Mo", 0.8423, 0.0028, 0.0696], ["Se", 0.5102, 0.672, 0.0052], ["Se", 0.5093, 0.6698, 0.1352], ["Mo", 0.6782, 0.171, 0.0712], ["Se", 0.3433, 0.8385, 0.0053], ["Se", 0.343, 0.8377, 0.1358], ["Mo", 0.843, 0.5045, 0.0708], ["Se", 0.5122, 0.1723, 0.0071], ["Se", 0.5101, 0.1716, 0.1359], ["Mo", 0.0102, 0.8385, 0.0705], ["Se", 0.6773, 0.5047, 0.0055], ["Se", 0.677, 0.5057, 0.136], ["Mo", 0.0102, 0.3381, 0.0699], ["Se", 0.6757, 0.0045, 0.0053], ["Se", 0.6776, 0.0034, 0.1354], ["Mg", 0.8, 0.3551, 0.4132], ["O", 0.4391, 0.0994, 0.6532], ["Al", 0.4289, 0.99, 0.3067], ["O", 0.2105, 0.7377, 0.5104], ["Al", 0.9949, 0.4676, 0.7203], ["Al", 0.8016, 0.6657, 0.4864], ["Al", 0.7952, 0.8821, 0.5213], ["O", 0.8461, 0.8579, 0.2939], ["O", 0.9032, 0.0496, 0.5059], ["Al", 0.5401, 0.5709, 0.695], ["O", 0.3054, 0.8315, 0.3267], ["Al", 0.5883, 0.3901, 0.5061], ["O", 0.8693, 0.7891, 0.5461], ["O", 0.306, 0.2831, 0.2544], ["Mg", 0.4531, 0.3784, 0.7872], ["Mg", 0.8415, 0.1507, 0.6625], ["Al", 0.1734, 0.2569, 0.8278], ["O", 0.6931, 0.3049, 0.4881], ["Mg", 0.936, 0.1413, 0.4322], ["O", 0.4286, 0.7848, 0.4232], ["O", 0.1661, 0.4724, 0.5964], ["O", 0.4164, 0.342, 0.3586], ["Mg", 0.06, 0.9219, 0.4129], ["O", 0.7055, 0.8435, 0.8059], ["O", 0.1245, 0.2691, 0.3315], ["O", 0.0487, 0.8225, 0.3345], ["Al", 0.8256, 0.9575, 0.3417], ["O", 0.3464, 0.08, 0.2934], ["O", 0.2272, 0.8759, 0.4337], ["O", 0.0392, 0.785, 0.7345], ["O", 0.1978, 0.0804, 0.3727], ["O", 0.7262, 0.7705, 0.4675], ["Al", 0.4181, 0.6379, 0.4558], ["O", 0.0282, 0.2744, 0.2472], ["O", 0.3399, 0.3009, 0.8608], ["O", 0.4623, 0.2148, 0.8023], ["O", 0.4319, 0.9584, 0.5615], ["Al", 0.163, 0.1068, 0.6641], ["Al", 0.7364, 0.5067, 0.7077], ["O", 0.6456, 0.023, 0.6506], ["Mg", 0.0659, 0.6472, 0.3254], ["O", 0.4554, 0.6444, 0.524], ["Al", 0.2305, 0.392, 0.7165], ["Mg", 0.2849, 0.6433, 0.5518], ["O", 0.0905, 0.5969, 0.6722], ["Al", 0.2317, 0.2465, 0.3765], ["O", 0.8514, 0.6753, 0.82], ["O", 0.662, 0.875, 0.3743], ["Al", 0.3161, 0.103, 0.842], ["Al", 0.7409, 0.7113, 0.7889], ["O", 0.1014, 0.6266, 0.8024], ["O", 0.2668, 0.3196, 0.7676], ["O", 0.7207, 0.6499, 0.363], ["O", 0.2482, 0.9437, 0.8028], ["O", 0.1549, 0.255, 0.4353], ["O", 0.96, 0.1916, 0.6015], ["O", 0.1826, 0.8673, 0.618], ["Mg", 0.2859, 0.8043, 0.7879], ["O", 0.2209, 0.2881, 0.5463], ["O", 0.3477, 0.0526, 0.901], ["Al", 0.977, 0.3034, 0.3209], ["Al", 0.6111, 0.9864, 0.7174], ["O", 0.9448, 0.3144, 0.3903], ["Mg", 0.0795, 0.4534, 0.4347], ["O", 0.7302, 0.4469, 0.6452], ["O", 0.7308, 0.0958, 0.4401], ["O", 0.2858, 0.8295, 0.7076], ["O", 0.6698, 0.8669, 0.5665], ["O", 0.2562, 0.1292, 0.6078], ["Al", 0.5423, 0.7016, 0.5843], ["Al", 0.3296, 0.9248, 0.4962], ["O", 0.1701, 0.2693, 0.6652], ["Al", 0.5819, 0.9603, 0.4097], ["O", 0.8049, 0.3018, 0.3001], ["O", 0.3729, 0.543, 0.6981], ["O", 0.4897, 0.013, 0.4612], ["O", 0.9621, 0.75, 0.4546], ["O", 0.5324, 0.8091, 0.7265], ["O", 0.5878, 0.6195, 0.6302], ["Mg", 0.3681, 0.7143, 0.6813], ["O", 0.753, 0.528, 0.5378], ["Al", 0.5738, 0.9524, 0.5888], ["Al", 0.9668, 0.6517, 0.7859], ["O", 0.9405, 0.9251, 0.757], ["O", 0.2273, 0.0536, 0.7166], ["Al", 0.4256, 0.2739, 0.2924], ["Al", 0.2673, 0.3584, 0.4824], ["O", 0.0788, 0.0371, 0.2681], ["Al", 0.6613, 0.735, 0.4028], ["O", 0.9367, 0.5078, 0.5777], ["Al", 0.6429, 0.1295, 0.4898], ["Al", 0.8651, 0.421, 0.5171], ["Al", 0.0237, 0.4676, 0.6221], ["O", 0.557, 0.5968, 0.7815], ["O", 0.9281, 0.9831, 0.3954], ["O", 0.2827, 0.0391, 0.5265], ["O", 0.9993, 0.9652, 0.6541], ["O", 0.4065, 0.3271, 0.4847], ["O", 0.5881, 0.3436, 0.2699], ["O", 0.7852, 0.0663, 0.7355], ["Al", 0.187, 0.5292, 0.8112], ["Al", 0.8298, 0.5737, 0.6], ["O", 0.5071, 0.0345, 0.7499], ["Al", 0.5202, 0.731, 0.7866], ["Al", 0.1705, 0.9927, 0.3145], ["O", 0.9359, 0.314, 0.51], ["Al", 0.1346, 0.3049, 0.5991], ["O", 0.1364, 0.637, 0.3989], ["O", 0.6832, 0.3941, 0.3707], ["O", 0.3543, 0.6785, 0.8078], ["O", 0.6584, 0.5127, 0.4545], ["Al", 0.14, 0.217, 0.2677], ["O", 0.8682, 0.503, 0.7453], ["Al", 0.289, 0.7899, 0.3935], ["O", 0.873, 0.5832, 0.2983], ["Al", 0.8743, 0.1607, 0.5419], ["O", 0.4329, 0.7569, 0.6102], ["O", 0.5551, 0.4235, 0.7135], ["Al", 0.9186, 0.8198, 0.6953], ["O", 0.9693, 0.147, 0.8189], ["O", 0.2532, 0.5043, 0.4688], ["O", 0.5644, 0.042, 0.2573], ["Mg", 0.0279, 0.8784, 0.5895], ["Al", 0.0832, 0.6964, 0.4581], ["O", 0.078, 0.4872, 0.3042], ["O", 0.505, 0.2964, 0.5654], ["Al", 0.1236, 0.7647, 0.6735], ["O", 0.7566, 0.6773, 0.7186], ["Al", 0.3312, 0.0139, 0.5966], ["Al", 0.1197, 0.9684, 0.7728], ["O", 0.1547, 0.3948, 0.8497], ["O", 0.9494, 0.517, 0.4626], ["Al", 0.5849, 0.4744, 0.3894], ["O", 0.9262, 0.3465, 0.6711], ["O", 0.8361, 0.1037, 0.3153], ["O", 0.1558, 0.0894, 0.8237], ["Al", 0.8502, 0.0027, 0.7816], ["O", 0.6996, 0.1047, 0.5509], ["Al", 0.3309, 0.2118, 0.5439], ["O", 0.5012, 0.5893, 0.4108], ["O", 0.1234, 0.4455, 0.7474], ["O", 0.5651, 0.0459, 0.3523], ["Al", 0.8646, 0.7257, 0.3199], ["Mg", 0.5425, 0.2947, 0.639], ["Al", 0.7379, 0.4132, 0.3044], ["Al", 0.7004, 0.1287, 0.3057], ["O", 0.9326, 0.7113, 0.6433], ["Al", 0.3682, 0.0155, 0.7128], ["H", 0.5619, 0.0796, 0.2236], ["H", 0.9769, 0.9632, 0.2734], ["H", 0.1255, 0.4926, 0.2724], ["H", 0.9695, 0.2462, 0.2173], ["H", 0.3577, 0.3353, 0.8962], ["H", 0.9442, 0.2139, 0.8269], ["H", 0.5066, 0.1692, 0.7866], ["H", 0.4122, 0.1182, 0.9247]]}, "structure_after_r2scan": {"lattice_angstrom": [[11.46, 0.0, 0.0], [-5.73, 9.924, 0.0], [0.0, 0.0, 25.432]], "sites_fractional": [["Mo", 0.2356, 0.6572, 0.0728], ["Se", 0.9029, 0.3249, 0.0071], ["Se", 0.9015, 0.3244, 0.1369], ["Mo", 0.4006, 0.9899, 0.0725], ["Se", 0.0693, 0.6586, 0.0076], ["Se", 0.0687, 0.6573, 0.1384], ["Mo", 0.2374, 0.1577, 0.0725], ["Se", 0.9028, 0.8243, 0.0076], ["Se", 0.9015, 0.8243, 0.1386], ["Mo", 0.4023, 0.491, 0.0727], ["Se", 0.0699, 0.1575, 0.0072], ["Se", 0.071, 0.1576, 0.1372], ["Mo", 0.5691, 0.8248, 0.0728], ["Se", 0.2359, 0.4914, 0.0071], ["Se", 0.236, 0.4907, 0.1383], ["Mo", 0.5699, 0.3261, 0.0722], ["Se", 0.2336, 0.9891, 0.0076], ["Se", 0.2361, 0.9916, 0.1387], ["Mo", 0.7358, 0.6578, 0.0729], ["Se", 0.4027, 0.325, 0.0069], ["Se", 0.4042, 0.3251, 0.1379], ["Mo", 0.9022, 0.9906, 0.0727], ["Se", 0.5692, 0.6581, 0.0075], ["Se", 0.5687, 0.6577, 0.1382], ["Mo", 0.7361, 0.1568, 0.0722], ["Se", 0.4017, 0.8239, 0.0073], ["Se", 0.4019, 0.8241, 0.1381], ["Mo", 0.902, 0.4917, 0.0726], ["Se", 0.5687, 0.1573, 0.0075], ["Se", 0.569, 0.1584, 0.1369], ["Mo", 0.0688, 0.8247, 0.0735], ["Se", 0.7364, 0.4924, 0.007], ["Se", 0.7354, 0.4912, 0.1383], ["Mo", 0.0699, 0.3248, 0.0724], ["Se", 0.7359, 0.9903, 0.007], ["Se", 0.736, 0.9912, 0.1381], ["Mg", 0.7709, 0.3211, 0.4135], ["O", 0.4229, 0.1123, 0.6523], ["Al", 0.4139, 0.9868, 0.3035], ["O", 0.193, 0.7395, 0.509], ["Al", 0.9856, 0.4779, 0.7174], ["Al", 0.7757, 0.6378, 0.4745], ["Al", 0.7846, 0.867, 0.5256], ["O", 0.8211, 0.8458, 0.2947], ["O", 0.8841, 0.0377, 0.5076], ["Al", 0.5355, 0.5824, 0.6891], ["O", 0.2831, 0.832, 0.3239], ["Al", 0.5649, 0.3818, 0.5059], ["O", 0.865, 0.7852, 0.5595], ["O", 0.2884, 0.2782, 0.2506], ["Mg", 0.4517, 0.3958, 0.785], ["Mg", 0.8294, 0.1591, 0.6631], ["Al", 0.1687, 0.2716, 0.828], ["O", 0.6698, 0.2989, 0.4907], ["Mg", 0.9229, 0.1321, 0.4318], ["O", 0.4042, 0.7852, 0.4202], ["O", 0.1462, 0.4788, 0.5947], ["O", 0.4008, 0.3349, 0.3551], ["Mg", 0.0476, 0.919, 0.411], ["O", 0.6954, 0.8545, 0.8068], ["O", 0.1092, 0.2605, 0.3295], ["O", 0.0291, 0.8148, 0.3319], ["Al", 0.8065, 0.9467, 0.3429], ["O", 0.3313, 0.0761, 0.2886], ["O", 0.2064, 0.8776, 0.433], ["O", 0.0324, 0.8013, 0.7387], ["O", 0.1836, 0.0725, 0.3684], ["O", 0.7143, 0.755, 0.4709], ["Al", 0.3867, 0.6355, 0.4532], ["O", 0.0034, 0.2587, 0.2476], ["O", 0.3385, 0.3169, 0.8598], ["O", 0.4562, 0.23, 0.7997], ["O", 0.4142, 0.9575, 0.5624], ["Al", 0.1509, 0.1194, 0.6671], ["Al", 0.7543, 0.5493, 0.6954], ["O", 0.6332, 0.0249, 0.6506], ["Mg", 0.047, 0.6415, 0.3222], ["O", 0.422, 0.6473, 0.5219], ["Al", 0.2247, 0.4065, 0.7163], ["Mg", 0.2667, 0.6575, 0.5561], ["O", 0.0848, 0.6092, 0.6705], ["Al", 0.2153, 0.2368, 0.3746], ["O", 0.8371, 0.6809, 0.8196], ["O", 0.6475, 0.8712, 0.3798], ["Al", 0.3163, 0.1247, 0.843], ["Al", 0.722, 0.7149, 0.7919], ["O", 0.0892, 0.6367, 0.8048], ["O", 0.26, 0.3318, 0.7669], ["O", 0.7016, 0.6402, 0.3651], ["O", 0.2444, 0.9605, 0.8064], ["O", 0.1369, 0.2361, 0.4345], ["O", 0.9452, 0.1858, 0.602], ["O", 0.1648, 0.8704, 0.6193], ["Mg", 0.2723, 0.8154, 0.7901], ["O", 0.2017, 0.2926, 0.5455], ["O", 0.3674, 0.0906, 0.9022], ["Al", 0.9596, 0.2926, 0.3189], ["Al", 0.6018, 0.9944, 0.7181], ["O", 0.9291, 0.3032, 0.3889], ["Mg", 0.0603, 0.4573, 0.4271], ["O", 0.7233, 0.4705, 0.6345], ["O", 0.7119, 0.1031, 0.439], ["O", 0.274, 0.8422, 0.7091], ["O", 0.6523, 0.8587, 0.5649], ["O", 0.2216, 0.1212, 0.606], ["Al", 0.5181, 0.6976, 0.5804], ["Al", 0.3096, 0.9245, 0.496], ["O", 0.1629, 0.2839, 0.6646], ["Al", 0.5633, 0.9591, 0.4099], ["O", 0.7908, 0.2919, 0.2965], ["O", 0.3701, 0.556, 0.6981], ["O", 0.4701, 0.009, 0.4618], ["O", 0.9426, 0.745, 0.4532], ["O", 0.5201, 0.8179, 0.7283], ["O", 0.5687, 0.6145, 0.6229], ["Mg", 0.3556, 0.7243, 0.6836], ["O", 0.7358, 0.529, 0.5317], ["Al", 0.5573, 0.9485, 0.5899], ["Al", 0.9548, 0.6598, 0.7865], ["O", 0.9399, 0.9467, 0.7595], ["O", 0.2195, 0.0673, 0.7183], ["Al", 0.4084, 0.2673, 0.2877], ["Al", 0.2456, 0.3526, 0.4796], ["O", 0.0621, 0.0285, 0.2652], ["Al", 0.6405, 0.7256, 0.4059], ["O", 0.9333, 0.5385, 0.5727], ["Al", 0.6215, 0.1249, 0.4921], ["Al", 0.8462, 0.4255, 0.5177], ["Al", 0.0067, 0.4847, 0.6187], ["O", 0.5431, 0.603, 0.7899], ["O", 0.9129, 0.9742, 0.3953], ["O", 0.2631, 0.0381, 0.5272], ["O", 0.9884, 0.9763, 0.6571], ["O", 0.3843, 0.3212, 0.4844], ["O", 0.5731, 0.3397, 0.2678], ["O", 0.7759, 0.0757, 0.7359], ["Al", 0.1758, 0.5408, 0.8115], ["Al", 0.8252, 0.6142, 0.5917], ["O", 0.5018, 0.0509, 0.748], ["Al", 0.5084, 0.7384, 0.7884], ["Al", 0.155, 0.9827, 0.3109], ["O", 0.9088, 0.3108, 0.5159], ["Al", 0.1162, 0.3121, 0.5988], ["O", 0.1177, 0.6405, 0.3968], ["O", 0.6683, 0.3782, 0.3685], ["O", 0.3422, 0.69, 0.8081], ["O", 0.6285, 0.4913, 0.4496], ["Al", 0.1223, 0.2094, 0.2647], ["O", 0.8646, 0.5221, 0.7404], ["Al", 0.268, 0.7951, 0.3912], ["O", 0.8532, 0.5745, 0.2977], ["Al", 0.8553, 0.1531, 0.5431], ["O", 0.4205, 0.7617, 0.6114], ["O", 0.5627, 0.4476, 0.7095], ["Al", 0.909, 0.8378, 0.7002], ["O", 0.9604, 0.1586, 0.8204], ["O", 0.2268, 0.492, 0.461], ["O", 0.5501, 0.0341, 0.2556], ["Mg", 0.0406, 0.9252, 0.5885], ["Al", 0.0641, 0.693, 0.4577], ["O", 0.0632, 0.48, 0.3057], ["O", 0.4812, 0.296, 0.5664], ["Al", 0.1077, 0.7733, 0.6763], ["O", 0.7374, 0.7018, 0.719], ["Al", 0.3167, 0.0166, 0.5976], ["Al", 0.1148, 0.9831, 0.7761], ["O", 0.1466, 0.4066, 0.8495], ["O", 0.929, 0.5113, 0.4603], ["Al", 0.5682, 0.4568, 0.3844], ["O", 0.9132, 0.3585, 0.667], ["O", 0.8181, 0.093, 0.3168], ["O", 0.1527, 0.106, 0.8263], ["Al", 0.8405, 0.0139, 0.7836], ["O", 0.6799, 0.0939, 0.5508], ["Al", 0.3083, 0.2124, 0.5444], ["O", 0.4786, 0.5903, 0.4124], ["O", 0.1158, 0.4597, 0.746], ["O", 0.5471, 0.0387, 0.3505], ["Al", 0.8441, 0.7167, 0.3197], ["Mg", 0.5402, 0.3137, 0.6391], ["Al", 0.7231, 0.4023, 0.3019], ["Al", 0.685, 0.1189, 0.3039], ["O", 0.9087, 0.7049, 0.6557], ["Al", 0.3598, 0.029, 0.713], ["H", 0.5518, 0.0739, 0.2216], ["H", 0.9624, 0.959, 0.2701], ["H", 0.1437, 0.4964, 0.2876], ["H", 0.9653, 0.2698, 0.2157], ["H", 0.3625, 0.3539, 0.8946], ["H", 0.9349, 0.2235, 0.8313], ["H", 0.5016, 0.1847, 0.7847], ["H", 0.4509, 0.1602, 0.9162]]}, "definitions": "The barrier for holes is the channel's valence edge less the insulator's, and that for electrons is the insulator's conduction edge less the channel's. By our own rule, the glass's valence edge passes over one filled level for every 20 anions, which in oxides usually puts it 0.2 to 0.7 eV under the highest, and with nitrogen can put it further. Its conduction edge passes over up to as many empty levels that are spread over fewer than ten atoms.", "run_times": ["r²SCAN and HSE06 on the channel in our DFT code, 2 runs (3 to 12 atoms): 10 to 58 s each on 16 vCPUs (AMD EPYC).", "melt, quench and vibrations of the glass with PET-MAD, 6 runs (120 atoms): 1,024 to 1,135 s each on 4 vCPUs (Intel Xeon).", "r²SCAN relaxation of the glass in our DFT code, 6 runs (120 atoms): 125 to 513 s each on 16 vCPUs (AMD EPYC, Intel Xeon).", "levels of the glass in our DFT code, once with HSE06 and twice with dielectric-dependent PBE0, 6 runs (120 atoms): 179 to 343 s each on 16 vCPUs (AMD EPYC, Intel Xeon).", "melt and quench of the film with PET-MAD, 16 runs (156 atoms): 2,537 to 3,203 s each on 4 vCPUs (AMD EPYC).", "relaxation of the sheet on the film with PET-MAD and D3, 16 runs (192 atoms): 415 to 857 s each on 4 vCPUs (AMD EPYC).", "r²SCAN+rVV10 relaxation of the stack in our DFT code, 16 runs (192 atoms): 64 to 201 s each on 16 vCPUs (AMD EPYC, Intel Xeon)."]}